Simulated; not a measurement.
{"formula": "CuMn4GaSe8", "space_group": "F-43m", "property": "Bader charges", "method": {"name": "r²SCAN, with Bader's analysis of the density", "program": "our DFT code", "known_error": "In our tests on over 100 crystals, our DFT code's and VASP's mean charges of an element differed by 0.01 e in the median, and by about 0.3 e at most, in perchlorates, where our DFT code's match a calculation with all the electrons."}, "notes": ["Sites are numbered by element in the order of the structure's list, and are given only where an element's atoms differ by 0.05 e or more.", "A Bader charge is not an oxidation state: in a salt it's usually smaller, and in an alloy it also counts how the atoms share the space.", "Our own script averages the atoms' charges, and gives any maximum of the density on a bond between two like atoms of a non-metal or metalloid to those atoms.", "Electrons between the atoms, as in an electride, count as an atom's unless the density has a maximum there.", "The remaining notes are on the crystal's structure and ground state.", "Without a U, r²SCAN can turn an insulating sulfide or selenide with moments into a metal, as r²SCAN did GaV₄S₈ in our tests, though most such metals had no gap in HSE06 either.", "r²SCAN can give a metal moments that are too large, or that the real one lacks, and can choose the wrong order."], "caution": "The crystal's structure or ground state is in some doubt; see the notes after the results.", "values": {"mean_charges_e": {"Cu": 0.49, "Mn": 1.2, "Ga": 1.08, "Se": -0.79}, "charges_of_unlike_sites_e": {"Se1": -0.82, "Se2": -0.77}, "mean_basin_volumes_Å3": {"Cu": 15.2, "Mn": 11.2, "Ga": 15.3, "Se": 27.9}}, "structure": {"cell": {"a": 10.613}, "sites": [["Cu", "4a", 0, 0, 0], ["Mn", "16e", 0.6293, 0.6293, 0.6293], ["Ga", "4c", 0.25, 0.25, 0.25], ["Se", "16e", 0.3826, 0.3826, 0.3826], ["Se", "16e", 0.8701, 0.8701, 0.8701]], "relaxed_in": "r²SCAN", "starting_structure": "a calculated one, made by putting other elements into a structure from the Materials Project or the Crystallography Open Database and relaxing it with the learned potential PET-OMat"}, "ground_state": {"method": "r²SCAN", "program": "our DFT code", "energy_above_hull_meV_per_atom": 20, "magnetic_order": "ferromagnetic"}, "notes_on_the_results": {"notes": ["The remaining notes are on the crystal's structure and ground state.", "The Mn ions lie on a symmetry axis and, by a rough count from the net moment, may have their d level partly filled, and no run started from a Jahn–Teller distortion that alternates from ion to ion. So r²SCAN could have missed a gap that needs such a distortion, or an order of the orbitals or charges."]}, "run_times": {"this_property": ["Our DFT code, r²SCAN single point with Bader charges (14 atoms, 7×7×7 k-mesh, spin-polarised): 44 s on 16 vCPUs (AMD EPYC)."]}}